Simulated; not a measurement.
{"formula": "LiMg2InSe4", "space_group": "Pmn2_1", "property": "point defect", "of": {"defect": "Se vacancy", "site": ["Se", "4b", 0.246, 0.3326, 0.1211]}, "method": {"name": "DD-RSH-CAM supercell at one k-point, with the atoms held where r²SCAN+rVV10 left them after a search in PBEsol, and corrected for its size", "program": "VASP 6.6.1, with our DFT code for the band gap and the permittivities, and pydefect 0.10.1 for the correction", "known_error": "Seven anion vacancies' levels were 0.2 eV from measured ones on average."}, "notes": ["Only the nearest neighbours are listed, so longer bonds may be left out.", "The remaining notes are on the crystal's structure and ground state.", "The gap in r²SCAN+rVV10 is typically 20 to 30% too narrow, by our tests."], "caution": "Some of these results are doubtful; see the notes after them.", "values": {"host_band_gap_eV": 3.91, "stable_charges": [2, 0], "further_charges_may_be_stable": true, "transition_levels": [{"charges": "+2/0", "above_valence_band_eV": 2.03, "below_conduction_band_eV": 1.88}]}, "structure": {"cell": {"a": 8.431, "b": 7.248, "c": 6.813}, "sites": [["Li", "2a", 0, 0.1624, 0], ["Mg", "4b", 0.2486, 0.3324, 0.4988], ["In", "2a", 0, 0.8309, 0.4977], ["Se", "2a", 0, 0.1668, 0.6269], ["Se", "2a", 0, 0.8313, 0.1171], ["Se", "4b", 0.246, 0.3326, 0.1211]], "relaxed_in": "r²SCAN+rVV10", "starting_structure": "a calculated one from the Alexandria database"}, "ground_state": {"method": "r²SCAN+rVV10", "program": "our DFT code", "energy_above_hull_meV_per_atom": 13, "magnetic_order": "none"}, "notes_on_the_results": {"notes": ["Charges from +2 to 0 were calculated, in a supercell of 48 atoms whose images lie 9.9 Å apart. There, at one mean-value k-point, away from Γ, VASP relaxed ten defect structures with PBEsol, and then, with r²SCAN+rVV10, the best at each charge that the defect held. A relaxation stops, often at its first step in the second functional, once it is predicted to gain under 4 meV more in the first or 8 meV in the second, and that gain is counted. One that runs out of steps may have up to 50 meV left. The size correction (after Kumagai and Oba) uses a static permittivity of 7.0 to 7.6 by axis. Of three sites it is on the one that is lowest at a charge of +2, by 0.19 and 0.22 eV in PBEsol. Its other charges were started only there, and on another site its levels may differ.", "VASP then ran DD-RSH-CAM on three of the defect's structures and on the perfect cell, with the atoms held. Those are the states that were stable in r²SCAN or might become so, and the hybrid hasn't tested any other charge. The valence-band top is the perfect cell's highest level, moved by r²SCAN's step from its k-point to the true top, and the gap of 3.9 eV is DD-RSH-CAM's by our DFT code. DD-RSH-CAM's share of exact exchange falls from 100% at short range to 21% at long range, which is the inverse of the crystal's electronic permittivity, and is half way between at 0.4 Å.", "As the Fermi level rises through the gap, the defect's charge goes from +2 to 0. (+2/0) lies 2.03 eV above the valence-band top and 1.88 eV below the conduction-band bottom. It takes more than one electron at once, but there the charge +1 lies 0.07 eV higher, so near that a negative U isn't shown. No negative state was found to be stable in the gap.", "Counting from the valence-band top, the study from r²SCAN+rVV10's energies, in HSE06's gap of 3.1 eV, has (+2/0) at 1.33 eV. That puts (+2/0) 1.78 eV below HSE06's conduction-band bottom.", "At a charge of +2, one Mg atom nearby moves 1.3 Å away from the site, and then has 4 Se at 2.51 to 2.80 Å. At a charge of 0, one Mg atom nearby moves 1.2 Å away from the site, and then has 4 Se at 2.50 to 2.83 Å.", "No run was made at a negative charge, since the search stops where PBEsol shows no level of the defect's own for more electrons, so such a state isn't ruled out."]}, "run_times": {"this_property": ["Our DFT code, r²SCAN DFPT permittivity and Born charges with their ground state (16 atoms, 36 k-points, further k-points of its own for the field's response): 49 s on 16 vCPUs (Intel Xeon).", "Our DFT code, RPA@r²SCAN dielectric matrix at one q-point with its ground state (16 atoms, 2 k-points, 1,737 empty bands, 150 eV screening cutoff): 91 s on 16 vCPUs (Intel Xeon).", "Our DFT code, DD-RSH-CAM single point (16 atoms, 36 k-points): 3.4 min on 16 vCPUs (Intel Xeon).", "Our DFT code, DD-RSH-CAM's screened stand-in single point with band energies (16 atoms, 36 k-points, bands at 2 k-points): 5.3 min on 16 vCPUs (Intel Xeon).", "Our DFT code, r²SCAN single point, 2 runs (16 atoms): 16 s (24 k-points) and 33 s (96 k-points) on 4 vCPUs (Intel Xeon).", "Our DFT code, r²SCAN single point with band energies (16 atoms, 24 k-points, bands at 54 k-points): 28 s on 16 vCPUs (Intel Xeon).", "Our DFT code, r²SCAN single point with band energies, 2 runs (16 atoms, bands at 4 k-points): 20 s (24 k-points) and 26 s (54 k-points) on 4 vCPUs (Intel Xeon).", "Our DFT code, HSE06 single point with band energies (16 atoms, 36 k-points, bands at 2 k-points): 3.5 min on 16 vCPUs (Intel Xeon).", "Our DFT code, r²SCAN DFPT Γ-point phonons, permittivity and Born charges with their ground state (16 atoms, 36 k-points, further k-points of its own for the field's response): 2.1 min on 16 vCPUs (Intel Xeon).", "pydefect, finite-size charge corrections, 10 runs: 2 to 3 s each on 4 vCPUs (AMD EPYC), summing to 24 s.", "Its runs, timed or not, include those on the perfect crystal, and the semilocal search for the defect's structures."]}}